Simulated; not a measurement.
{"series": "A molecule breaks one of a surface atom's bonds (the etchant: HF; the surface: α-cristobalite SiO₂(101) with 4.9 single silanols per nm²; the site: 1; the bond: to *O (a back bond); the atom's end groups: F; the atom's bonds to the solid: 3; the atom's replaced neighbours: 1 S)", "what_changes": "the proton's relay", "about": "These values are gathered from the members' own records, and the series may have further members that aren't given here. A pair of members is compared in the methods that have both. The methods disagree on it if two put it in opposite orders, each by more than any stated margin, and it's otherwise too close to tell if one is within that margin. Signs are counted likewise. A percentage is null where the mean size is within the margin. Agreement between methods doesn't show that they're right.", "quantities": [{"quantity": "the barrier from the lowest earlier minimum on the surface to the saddle, in eV", "methods_and_checks": ["Plane-wave PAW DFT on slabs in the DFT code, with no zero-point terms. A learned potential proposed the structures, r²SCAN+rVV10 converged them, and any other method is a single point on those. Where 17 saddles from the same search were set against experiments, mostly for small molecules on silicon and metals, r²SCAN+rVV10's energy from the gas was off by 0.38 eV on average (70% of their mean size), and too low in 16. Against seven measured activation energies of eliminations from silanes, halodisilanes and germanes in the gas, r²SCAN+rVV10 with zero-point terms was off by 0.18 eV on average (8%), and missed our mark on the changes between like reactions (0.28 eV off, or about 100% of their mean size). On those molecules ωB97M-V (7%) and CCSD(T) (5%) met our marks. The highest step of one atom's removal didn't predict the measured activation energies of eight whole etches of Si and SiO₂, and missed our mark. Three of those, all by halogens or their atoms, had a stage for which no path to a stable product was found, and the other five were off by 0.8 eV on average (about 80%). RPBE has no dispersion term, so can put a state that dispersion binds, as it does a large adsorbed molecule, far too high. The methods' agreement is therefore also counted without it. A value “on a cluster” is a hybrid's on the slab, corrected to the named method on a cluster that is cut from it, and so isn't independent of that hybrid's."], "members": [{"member": "HF", "note": "Its own record lists a doubt.", "r²SCAN+rVV10": 1.64, "CCSD(T) on a cluster": 1.87, "HSE06-D3(BJ)": 1.82, "rev-vdW-DF2": 1.65, "RPBE": 1.86, "ωB97M-V": 1.73}, {"member": "H₂O", "r²SCAN+rVV10": 1.14, "CCSD(T) on a cluster": 1.28, "HSE06-D3(BJ)": 1.27, "rev-vdW-DF2": 1.2, "RPBE": 1.51, "ωB97M-V": 1.18}, {"member": "NH₃", "note": "Only a later part of the step has a saddle. In its adsorbed complex a proton is shared or has passed to a base."}, {"member": "none", "r²SCAN+rVV10": 1.62, "CCSD(T) on a cluster": 1.79, "HSE06-D3(BJ)": 1.73, "rev-vdW-DF2": 1.6, "RPBE": 1.71, "ωB97M-V": 1.68}], "agreement": {"margin": 0.03, "all methods but CCSD(T) on a cluster and RPBE": {"on_each_member's_sign": {"agree": 3, "disagree": 0}, "on_each_pair's_order": {"agree": 2, "disagree": 0, "too_close_to_tell": 1}}, "all methods": {"on_each_member's_sign": {"agree": 3, "disagree": 0}, "on_each_pair's_order": {"agree": 2, "disagree": 0, "too_close_to_tell": 1}}, "HSE06-D3(BJ) against r²SCAN+rVV10": {"on_each_member's_sign": {"agree": 3, "disagree": 0}, "on_each_pair's_order": {"agree": 2, "disagree": 0, "too_close_to_tell": 1}, "mean_difference": 0.14, "mean_absolute_difference_as_percent_of_the_mean_size": 9.5, "mean_absolute_difference_in_changes_between_members_as_percent_of_their_mean_size": 14.0}, "rev-vdW-DF2 against r²SCAN+rVV10": {"on_each_member's_sign": {"agree": 3, "disagree": 0}, "on_each_pair's_order": {"agree": 2, "disagree": 0, "too_close_to_tell": 1}, "mean_difference": 0.0167, "mean_absolute_difference_as_percent_of_the_mean_size": 2.0, "mean_absolute_difference_in_changes_between_members_as_percent_of_their_mean_size": 16.0}, "ωB97M-V against r²SCAN+rVV10": {"on_each_member's_sign": {"agree": 3, "disagree": 0}, "on_each_pair's_order": {"agree": 2, "disagree": 0, "too_close_to_tell": 1}, "mean_difference": 0.0633, "mean_absolute_difference_as_percent_of_the_mean_size": 4.3, "mean_absolute_difference_in_changes_between_members_as_percent_of_their_mean_size": 10.0}, "CCSD(T) on a cluster against r²SCAN+rVV10": {"on_each_member's_sign": {"agree": 3, "disagree": 0}, "on_each_pair's_order": {"agree": 2, "disagree": 0, "too_close_to_tell": 1}, "mean_difference": 0.18, "mean_absolute_difference_as_percent_of_the_mean_size": 12.3, "mean_absolute_difference_in_changes_between_members_as_percent_of_their_mean_size": 18.0}, "RPBE against r²SCAN+rVV10": {"on_each_member's_sign": {"agree": 3, "disagree": 0}, "on_each_pair's_order": {"agree": 2, "disagree": 0, "too_close_to_tell": 1}, "mean_difference": 0.227, "mean_absolute_difference_as_percent_of_the_mean_size": 15.5, "mean_absolute_difference_in_changes_between_members_as_percent_of_their_mean_size": 56.0}}}, {"quantity": "the largest rise on the whole way from the reactants to the products, any desorption included, in eV", "methods_and_checks": ["Plane-wave PAW DFT on slabs in the DFT code, with no zero-point terms. A learned potential proposed the structures, r²SCAN+rVV10 converged them, and any other method is a single point on those. Where 17 saddles from the same search were set against experiments, mostly for small molecules on silicon and metals, r²SCAN+rVV10's energy from the gas was off by 0.38 eV on average (70% of their mean size), and too low in 16. Against seven measured activation energies of eliminations from silanes, halodisilanes and germanes in the gas, r²SCAN+rVV10 with zero-point terms was off by 0.18 eV on average (8%), and missed our mark on the changes between like reactions (0.28 eV off, or about 100% of their mean size). On those molecules ωB97M-V (7%) and CCSD(T) (5%) met our marks. The highest step of one atom's removal didn't predict the measured activation energies of eight whole etches of Si and SiO₂, and missed our mark. Three of those, all by halogens or their atoms, had a stage for which no path to a stable product was found, and the other five were off by 0.8 eV on average (about 80%). RPBE has no dispersion term, so can put a state that dispersion binds, as it does a large adsorbed molecule, far too high. The methods' agreement is therefore also counted without it. A value “on a cluster” is a hybrid's on the slab, corrected to the named method on a cluster that is cut from it, and so isn't independent of that hybrid's."], "members": [{"member": "HF", "note": "Its own record lists a doubt.", "r²SCAN+rVV10": 1.64, "CCSD(T) on a cluster": 1.87, "HSE06-D3(BJ)": 1.82, "rev-vdW-DF2": 1.65, "RPBE": 1.86, "ωB97M-V": 1.73}, {"member": "H₂O", "note": "It includes the relay's own desorption. In r²SCAN+rVV10 its surface after the step lies 0.37 eV above the lowest product found, so a better way to the gas may need up to that much less.", "r²SCAN+rVV10": 1.35, "CCSD(T) on a cluster": 1.28, "HSE06-D3(BJ)": 1.37, "rev-vdW-DF2": 1.34, "RPBE": 1.51, "ωB97M-V": 1.22}, {"member": "NH₃", "note": "Only a later part of the step has a saddle. In its adsorbed complex a proton is shared or has passed to a base."}, {"member": "none", "r²SCAN+rVV10": 1.62, "CCSD(T) on a cluster": 1.79, "HSE06-D3(BJ)": 1.73, "rev-vdW-DF2": 1.6, "RPBE": 1.71, "ωB97M-V": 1.68}], "agreement": {"margin": 0.03, "all methods but CCSD(T) on a cluster and RPBE": {"on_each_member's_sign": {"agree": 3, "disagree": 0}, "on_each_pair's_order": {"agree": 2, "disagree": 0, "too_close_to_tell": 1}}, "all methods": {"on_each_member's_sign": {"agree": 3, "disagree": 0}, "on_each_pair's_order": {"agree": 2, "disagree": 0, "too_close_to_tell": 1}}, "HSE06-D3(BJ) against r²SCAN+rVV10": {"on_each_member's_sign": {"agree": 3, "disagree": 0}, "on_each_pair's_order": {"agree": 2, "disagree": 0, "too_close_to_tell": 1}, "mean_difference": 0.103, "mean_absolute_difference_as_percent_of_the_mean_size": 6.7, "mean_absolute_difference_in_changes_between_members_as_percent_of_their_mean_size": 55.2}, "rev-vdW-DF2 against r²SCAN+rVV10": {"on_each_member's_sign": {"agree": 3, "disagree": 0}, "on_each_pair's_order": {"agree": 2, "disagree": 0, "too_close_to_tell": 1}, "mean_difference": -0.00667, "mean_absolute_difference_as_percent_of_the_mean_size": 0.9, "mean_absolute_difference_in_changes_between_members_as_percent_of_their_mean_size": 10.3}, "ωB97M-V against r²SCAN+rVV10": {"on_each_member's_sign": {"agree": 3, "disagree": 0}, "on_each_pair's_order": {"agree": 2, "disagree": 0, "too_close_to_tell": 1}, "mean_difference": 0.00667, "mean_absolute_difference_as_percent_of_the_mean_size": 6.1, "mean_absolute_difference_in_changes_between_members_as_percent_of_their_mean_size": 75.9}, "CCSD(T) on a cluster against r²SCAN+rVV10": {"on_each_member's_sign": {"agree": 3, "disagree": 0}, "on_each_pair's_order": {"agree": 2, "disagree": 0, "too_close_to_tell": 1}, "mean_difference": 0.11, "mean_absolute_difference_as_percent_of_the_mean_size": 10.2, "mean_absolute_difference_in_changes_between_members_as_percent_of_their_mean_size": 103.4}, "RPBE against r²SCAN+rVV10": {"on_each_member's_sign": {"agree": 3, "disagree": 0}, "on_each_pair's_order": {"agree": 2, "disagree": 0, "too_close_to_tell": 1}, "mean_difference": 0.157, "mean_absolute_difference_as_percent_of_the_mean_size": 10.2, "mean_absolute_difference_in_changes_between_members_as_percent_of_their_mean_size": 44.8}}}, {"quantity": "the saddle's energy from the gas, in eV", "methods_and_checks": ["Plane-wave PAW DFT on slabs in the DFT code, with no zero-point terms. A learned potential proposed the structures, r²SCAN+rVV10 converged them, and any other method is a single point on those. Where 17 saddles from the same search were set against experiments, mostly for small molecules on silicon and metals, r²SCAN+rVV10's energy from the gas was off by 0.38 eV on average (70% of their mean size), and too low in 16. Against seven measured activation energies of eliminations from silanes, halodisilanes and germanes in the gas, r²SCAN+rVV10 with zero-point terms was off by 0.18 eV on average (8%), and missed our mark on the changes between like reactions (0.28 eV off, or about 100% of their mean size). On those molecules ωB97M-V (7%) and CCSD(T) (5%) met our marks. The highest step of one atom's removal didn't predict the measured activation energies of eight whole etches of Si and SiO₂, and missed our mark. Three of those, all by halogens or their atoms, had a stage for which no path to a stable product was found, and the other five were off by 0.8 eV on average (about 80%). RPBE has no dispersion term, so can put a state that dispersion binds, as it does a large adsorbed molecule, far too high. The methods' agreement is therefore also counted without it. A value “on a cluster” is a hybrid's on the slab, corrected to the named method on a cluster that is cut from it, and so isn't independent of that hybrid's."], "members": [{"member": "HF", "note": "Its own record lists a doubt.", "r²SCAN+rVV10": 0.28, "CCSD(T) on a cluster": 0.71, "HSE06-D3(BJ)": 0.58, "rev-vdW-DF2": 0.41, "RPBE": 1.2, "ωB97M-V": 0.54}, {"member": "H₂O", "r²SCAN+rVV10": -0.17, "CCSD(T) on a cluster": 0.22, "HSE06-D3(BJ)": 0.08, "rev-vdW-DF2": 0.0, "RPBE": 0.91, "ωB97M-V": 0.05}, {"member": "NH₃", "note": "Only a later part of the step has a saddle. In its adsorbed complex a proton is shared or has passed to a base."}, {"member": "none", "r²SCAN+rVV10": 0.89, "CCSD(T) on a cluster": 1.16, "HSE06-D3(BJ)": 1.04, "rev-vdW-DF2": 0.93, "RPBE": 1.29, "ωB97M-V": 1.04}], "agreement": {"margin": 0.03, "all methods but CCSD(T) on a cluster and RPBE": {"on_each_member's_sign": {"agree": 2, "disagree": 1}, "on_each_pair's_order": {"agree": 3, "disagree": 0}}, "all methods": {"on_each_member's_sign": {"agree": 2, "disagree": 1}, "on_each_pair's_order": {"agree": 3, "disagree": 0}}, "HSE06-D3(BJ) against r²SCAN+rVV10": {"on_each_member's_sign": {"agree": 2, "disagree": 1}, "on_each_pair's_order": {"agree": 3, "disagree": 0}, "mean_difference": 0.233, "mean_absolute_difference_as_percent_of_the_mean_size": 52.2, "mean_absolute_difference_in_changes_between_members_as_percent_of_their_mean_size": 14.2}, "rev-vdW-DF2 against r²SCAN+rVV10": {"on_each_member's_sign": {"agree": 2, "disagree": 0, "too_close_to_tell": 1}, "on_each_pair's_order": {"agree": 3, "disagree": 0}, "mean_difference": 0.113, "mean_absolute_difference_as_percent_of_the_mean_size": 25.4, "mean_absolute_difference_in_changes_between_members_as_percent_of_their_mean_size": 12.3}, "ωB97M-V against r²SCAN+rVV10": {"on_each_member's_sign": {"agree": 2, "disagree": 1}, "on_each_pair's_order": {"agree": 3, "disagree": 0}, "mean_difference": 0.21, "mean_absolute_difference_as_percent_of_the_mean_size": 47.0, "mean_absolute_difference_in_changes_between_members_as_percent_of_their_mean_size": 10.4}, "CCSD(T) on a cluster against r²SCAN+rVV10": {"on_each_member's_sign": {"agree": 2, "disagree": 1}, "on_each_pair's_order": {"agree": 3, "disagree": 0}, "mean_difference": 0.363, "mean_absolute_difference_as_percent_of_the_mean_size": 81.3, "mean_absolute_difference_in_changes_between_members_as_percent_of_their_mean_size": 15.1}, "RPBE against r²SCAN+rVV10": {"on_each_member's_sign": {"agree": 2, "disagree": 1}, "on_each_pair's_order": {"agree": 3, "disagree": 0}, "mean_difference": 0.8, "mean_absolute_difference_as_percent_of_the_mean_size": 179.1, "mean_absolute_difference_in_changes_between_members_as_percent_of_their_mean_size": 64.2}}}, {"quantity": "the adsorption energy, in eV", "methods_and_checks": ["Plane-wave PAW DFT on slabs in the DFT code, with no zero-point terms. A learned potential proposed the structures, r²SCAN+rVV10 converged them, and any other method is a single point on those. Where 17 saddles from the same search were set against experiments, mostly for small molecules on silicon and metals, r²SCAN+rVV10's energy from the gas was off by 0.38 eV on average (70% of their mean size), and too low in 16. Against seven measured activation energies of eliminations from silanes, halodisilanes and germanes in the gas, r²SCAN+rVV10 with zero-point terms was off by 0.18 eV on average (8%), and missed our mark on the changes between like reactions (0.28 eV off, or about 100% of their mean size). On those molecules ωB97M-V (7%) and CCSD(T) (5%) met our marks. The highest step of one atom's removal didn't predict the measured activation energies of eight whole etches of Si and SiO₂, and missed our mark. Three of those, all by halogens or their atoms, had a stage for which no path to a stable product was found, and the other five were off by 0.8 eV on average (about 80%). RPBE has no dispersion term, so can put a state that dispersion binds, as it does a large adsorbed molecule, far too high. The methods' agreement is therefore also counted without it. A value “on a cluster” is a hybrid's on the slab, corrected to the named method on a cluster that is cut from it, and so isn't independent of that hybrid's."], "members": [{"member": "HF", "note": "Its own record lists a doubt.", "r²SCAN+rVV10": -1.36, "CCSD(T) on a cluster": -1.16, "HSE06-D3(BJ)": -1.24, "rev-vdW-DF2": -1.24, "RPBE": -0.67, "ωB97M-V": -1.19}, {"member": "H₂O", "r²SCAN+rVV10": -1.31, "CCSD(T) on a cluster": -1.07, "HSE06-D3(BJ)": -1.19, "rev-vdW-DF2": -1.19, "RPBE": -0.6, "ωB97M-V": -1.13}, {"member": "NH₃", "note": "Its own record lists a doubt. Its path starts with one bond already parted, for which no saddle was located. In its adsorbed complex a proton is shared or has passed to a base.", "r²SCAN+rVV10": -1.75, "CCSD(T) on a cluster": -1.43, "HSE06-D3(BJ)": -1.64, "rev-vdW-DF2": -1.66, "RPBE": -0.98, "ωB97M-V": -1.51}, {"member": "none", "r²SCAN+rVV10": -0.73, "CCSD(T) on a cluster": -0.63, "HSE06-D3(BJ)": -0.69, "rev-vdW-DF2": -0.66, "RPBE": -0.41, "ωB97M-V": -0.64}], "agreement": {"margin": 0.03, "all methods but CCSD(T) on a cluster and RPBE": {"on_each_member's_sign": {"agree": 4, "disagree": 0}, "on_each_pair's_order": {"agree": 6, "disagree": 0}}, "all methods": {"on_each_member's_sign": {"agree": 4, "disagree": 0}, "on_each_pair's_order": {"agree": 6, "disagree": 0}}, "HSE06-D3(BJ) against r²SCAN+rVV10": {"on_each_member's_sign": {"agree": 4, "disagree": 0}, "on_each_pair's_order": {"agree": 6, "disagree": 0}, "mean_difference": 0.0975, "mean_absolute_difference_as_percent_of_the_mean_size": 7.6, "mean_absolute_difference_in_changes_between_members_as_percent_of_their_mean_size": 8.0}, "rev-vdW-DF2 against r²SCAN+rVV10": {"on_each_member's_sign": {"agree": 4, "disagree": 0}, "on_each_pair's_order": {"agree": 6, "disagree": 0}, "mean_difference": 0.1, "mean_absolute_difference_as_percent_of_the_mean_size": 7.8, "mean_absolute_difference_in_changes_between_members_as_percent_of_their_mean_size": 5.8}, "ωB97M-V against r²SCAN+rVV10": {"on_each_member's_sign": {"agree": 4, "disagree": 0}, "on_each_pair's_order": {"agree": 6, "disagree": 0}, "mean_difference": 0.17, "mean_absolute_difference_as_percent_of_the_mean_size": 13.2, "mean_absolute_difference_in_changes_between_members_as_percent_of_their_mean_size": 14.8}, "CCSD(T) on a cluster against r²SCAN+rVV10": {"on_each_member's_sign": {"agree": 4, "disagree": 0}, "on_each_pair's_order": {"agree": 6, "disagree": 0}, "mean_difference": 0.215, "mean_absolute_difference_as_percent_of_the_mean_size": 16.7, "mean_absolute_difference_in_changes_between_members_as_percent_of_their_mean_size": 22.5}, "RPBE against r²SCAN+rVV10": {"on_each_member's_sign": {"agree": 4, "disagree": 0}, "on_each_pair's_order": {"agree": 6, "disagree": 0}, "mean_difference": 0.623, "mean_absolute_difference_as_percent_of_the_mean_size": 48.3, "mean_absolute_difference_in_changes_between_members_as_percent_of_their_mean_size": 44.1}}}, {"quantity": "the reaction energy, in eV", "methods_and_checks": ["Plane-wave PAW DFT on slabs in the DFT code, with no zero-point terms. A learned potential proposed the structures, r²SCAN+rVV10 converged them, and any other method is a single point on those. Where 17 saddles from the same search were set against experiments, mostly for small molecules on silicon and metals, r²SCAN+rVV10's energy from the gas was off by 0.38 eV on average (70% of their mean size), and too low in 16. Against seven measured activation energies of eliminations from silanes, halodisilanes and germanes in the gas, r²SCAN+rVV10 with zero-point terms was off by 0.18 eV on average (8%), and missed our mark on the changes between like reactions (0.28 eV off, or about 100% of their mean size). On those molecules ωB97M-V (7%) and CCSD(T) (5%) met our marks. The highest step of one atom's removal didn't predict the measured activation energies of eight whole etches of Si and SiO₂, and missed our mark. Three of those, all by halogens or their atoms, had a stage for which no path to a stable product was found, and the other five were off by 0.8 eV on average (about 80%). RPBE has no dispersion term, so can put a state that dispersion binds, as it does a large adsorbed molecule, far too high. The methods' agreement is therefore also counted without it. A value “on a cluster” is a hybrid's on the slab, corrected to the named method on a cluster that is cut from it, and so isn't independent of that hybrid's. A relay comes back unchanged, so it can't change this energy. Any differences here only show which forms of the surface and the product each case's search found."], "members": [{"member": "HF", "note": "Its own record lists a doubt. It's to the lowest product found, which is at another bond or site than the path. The path's own is +0.09 eV in r²SCAN+rVV10.", "r²SCAN+rVV10": -0.34, "CCSD(T) on a cluster": -0.23, "HSE06-D3(BJ)": -0.22, "rev-vdW-DF2": -0.26, "RPBE": -0.03, "ωB97M-V": -0.29}, {"member": "H₂O", "note": "It's to the lowest product found, which is at another bond or site than the path. The path's own is +0.03 eV in r²SCAN+rVV10.", "r²SCAN+rVV10": -0.34, "CCSD(T) on a cluster": -0.23, "HSE06-D3(BJ)": -0.21, "rev-vdW-DF2": -0.26, "RPBE": -0.03, "ωB97M-V": -0.29}, {"member": "NH₃", "note": "Its own record lists a doubt. In its adsorbed complex a proton is shared or has passed to a base. It's to the lowest product found, which is at another bond or site than the path. The path's own is -0.01 eV in r²SCAN+rVV10.", "r²SCAN+rVV10": -0.34, "CCSD(T) on a cluster": -0.23, "HSE06-D3(BJ)": -0.22, "rev-vdW-DF2": -0.26, "RPBE": -0.03, "ωB97M-V": -0.29}, {"member": "none", "note": "It's to the lowest product found, which is at another bond or site than the path. The path's own is +0.03 eV in r²SCAN+rVV10.", "r²SCAN+rVV10": -0.34, "CCSD(T) on a cluster": -0.23, "HSE06-D3(BJ)": -0.21, "rev-vdW-DF2": -0.26, "RPBE": -0.03, "ωB97M-V": -0.28}], "agreement": {"margin": 0.03, "all methods but CCSD(T) on a cluster and RPBE": {"on_each_member's_sign": {"agree": 4, "disagree": 0}, "on_each_pair's_order": {"agree": 0, "disagree": 0, "too_close_to_tell": 6}}, "all methods": {"on_each_member's_sign": {"agree": 0, "disagree": 0, "too_close_to_tell": 4}, "on_each_pair's_order": {"agree": 0, "disagree": 0, "too_close_to_tell": 6}}, "HSE06-D3(BJ) against r²SCAN+rVV10": {"on_each_member's_sign": {"agree": 4, "disagree": 0}, "on_each_pair's_order": {"agree": 0, "disagree": 0, "too_close_to_tell": 6}, "mean_difference": 0.125, "mean_absolute_difference_as_percent_of_the_mean_size": 36.8, "mean_absolute_difference_in_changes_between_members_as_percent_of_their_mean_size": null}, "rev-vdW-DF2 against r²SCAN+rVV10": {"on_each_member's_sign": {"agree": 4, "disagree": 0}, "on_each_pair's_order": {"agree": 0, "disagree": 0, "too_close_to_tell": 6}, "mean_difference": 0.08, "mean_absolute_difference_as_percent_of_the_mean_size": 23.5, "mean_absolute_difference_in_changes_between_members_as_percent_of_their_mean_size": null}, "ωB97M-V against r²SCAN+rVV10": {"on_each_member's_sign": {"agree": 4, "disagree": 0}, "on_each_pair's_order": {"agree": 0, "disagree": 0, "too_close_to_tell": 6}, "mean_difference": 0.0525, "mean_absolute_difference_as_percent_of_the_mean_size": 15.4, "mean_absolute_difference_in_changes_between_members_as_percent_of_their_mean_size": null}, "CCSD(T) on a cluster against r²SCAN+rVV10": {"on_each_member's_sign": {"agree": 4, "disagree": 0}, "on_each_pair's_order": {"agree": 0, "disagree": 0, "too_close_to_tell": 6}, "mean_difference": 0.11, "mean_absolute_difference_as_percent_of_the_mean_size": 32.4, "mean_absolute_difference_in_changes_between_members_as_percent_of_their_mean_size": null}, "RPBE against r²SCAN+rVV10": {"on_each_member's_sign": {"agree": 0, "disagree": 0, "too_close_to_tell": 4}, "on_each_pair's_order": {"agree": 0, "disagree": 0, "too_close_to_tell": 6}, "mean_difference": 0.31, "mean_absolute_difference_as_percent_of_the_mean_size": 91.2, "mean_absolute_difference_in_changes_between_members_as_percent_of_their_mean_size": null}}}]}